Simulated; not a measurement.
{"film": "amorphous In–Ga–Zn oxide (In:Ga:Zn = 1:1:4)", "defect": "an oxygen vacancy", "method": "Plane-wave PAW DFT in VASP 6.6.1, with the potentials In_d, Ga_d_GW, Zn, O and H, at 450 eV, in a periodic amorphous cell of about 72 metal atoms, made self-consistent at the one k-point (¼, ¼, ¼). Each run begins with a rough one in PBEsol, which in a charged cell gives a BRMIX warning, as it starts from neutral atoms. Every run is a single point at a structure that r²SCAN relaxed in our DFT code, in a cell that a learned potential had quenched. A defect's structure is a minimum from a search about one site. It needn't be the lowest there, nor its charge the stable one. The cell has one defect for about 100 O, and a uniform background cancels any charge. Its O are matched to the perfect film's by the least movement, which also names any vacant site, and a distance from the defect is from the nearest of that site and its H. r²SCAN and LAK are meta-GGAs, and HSE06 is a screened hybrid. A shift is a core electron's binding energy, as XPS sees it, less its element's mean in the perfect cell. An initial-state shift has no hole, and is that of the depth of r²SCAN's 1s level, for the metals too. A shift with the hole comes from the cost in total energy of taking an electron from one atom's O 1s, In 3d, Ga 2p or Zn 2p shell and out of the cell, while the valence electrons relax, without spin, and the atoms and the other core electrons are held. That cost less the 1s level's depth is set against its mean over eight O, or two atoms of that metal, drawn at random from the perfect cell, and the difference is added to the initial-state shift. A defect's cell is aligned with the perfect one on the levels of the half of the atoms that lie furthest from the defect. The atoms described are any hydroxyl's O, the nearest metal to any H on metal and, where electrons are trapped, the nearby metal or pair of metals whose spheres gain most s electrons in r²SCAN. Beside an H, those must also match the metals that hold the electrons in our DFT code. If that leaves no O or no metal, the most changed one is added, which is that within 4 Å whose 1s level the defect moves most, up or down. In, Ga and Zn count as bonded to O within 2.65, 2.35 and 2.5 Å, and to H within 2.45, 2.2 and 2.25, and H to O within 1.3. Sites with no such form, which can be most of them, give no value. Two sites that lead to one form count once, and a quantity is over those that have it in all its methods.", "film's_making": "The film is modelled by 6 cubic, periodic and stoichiometric cells of 156 atoms, with no surface and no hydrogen of their own. A learned potential cooled each from a melt, at 10 K/ps from 1,900 to 700 K, at no pressure. 2 more of this film's cells were dropped for beginning to crystallise. r²SCAN relaxed the cells to zero pressure, though a cube keeps a shear stress of about 1 GPa, and aged them: it put a vacancy (neutral, and +2) or a proton at each O, or a hydride beside each metal atom, relaxed, undid that and relaxed again, and kept any form that was over 0.04 eV lower with no O–O or metal–metal bond. A wider search can still find lower ones. A sputtered or ALD film isn't made so, and its structure may differ.", "known_errors": "An initial-state shift can have the wrong sign beside a defect: in our first 450 or so defects, r²SCAN's hole added 0.4 to 1.0 eV at a hydroxyl, and took 0.3 to 1.0 eV from a metal with trapped electrons, 0.2 ± 0.1 from a hydride's metal and 0.1 ± 0.2 from an O beside a vacancy. Beside a charged defect that was alone, with no free carriers, the shifts would be roughly 0.2 eV higher for each positive charge and lower for each negative one, which can be 100% of them, and that isn't added. The few drawn atoms leave the zero of the shifts with a hole unsure by about 0.04 eV, or 8% of a shift of 0.5 eV. In five defects' cells, a cutoff of 600 eV or four k-points moved r²SCAN's shifts by at most 0.01 eV, or 2% of their mean size. Between gases, such shifts were within about 5% of those of PySCF with all electrons, though each metal had only two or three gases. No larger cell was tried, and no second code has repeated a film.", "lab_check": "Against hydroxyls' measured O 1s shifts in eight crystalline hydroxides and oxyhydroxides, r²SCAN's were 14% (0.16 eV) off on average, mostly too small, which passes our bar of 25%. LAK's and HSE06's were 12% off. In amorphous InGaZnO₄, ZnGa₂O₄ and ZnAl₂O₄, seven separations of O 1s from a metal's line, less the same in that metal's own oxide, were 92% (0.23 eV) off in r²SCAN, which misses that bar, though the sources themselves scatter by 0.1 to 0.3 eV. The shifts of metal–metal bonds in GaSe and InSe had the right sign and were 33% too small, but are too few for a test. No shift at a vacancy or a hydride was checked.", "summary_of": "XPS shifts", "density_g/cm³": 5.7, "cells": 6, "the Ga 2p shift of a metal with a share of the trapped electrons at charge 0, with the hole, in eV": {"values": 12, "how_many_of_those_are_of_a_form_that": {"leaves a lasting rearrangement of the film": 3}, "mean": {"r²SCAN": -0.31, "LAK": -0.31, "HSE06": -0.33}, "standard_deviation": {"r²SCAN": 0.16, "LAK": 0.17, "HSE06": 0.17}, "least": {"r²SCAN": -0.62, "LAK": -0.66, "HSE06": -0.66}, "most": {"r²SCAN": 0.0, "LAK": -0.01, "HSE06": 0.0}}, "the In 3d shift of a metal with a share of the trapped electrons at charge 0, with the hole, in eV": {"values": 8, "how_many_of_those_are_of_a_form_that": {"is shallow in r²SCAN, and may ionise in a larger cell": 3}, "mean": {"r²SCAN": -0.39, "LAK": -0.41, "HSE06": -0.46}, "standard_deviation": {"r²SCAN": 0.3, "LAK": 0.32, "HSE06": 0.34}, "least": {"r²SCAN": -0.82, "LAK": -0.82, "HSE06": -0.99}, "most": {"r²SCAN": 0.22}}, "the In 3d shift of the most changed metal within 4 Å at charge +2, with the hole, in eV": {"values": 6, "how_many_of_those_are_of_a_form_that": {"leaves a lasting rearrangement of the film": 2}, "mean": {"r²SCAN": 0.43, "LAK": 0.44, "HSE06": 0.5}, "standard_deviation": {"r²SCAN": 0.15, "LAK": 0.14, "HSE06": 0.17}, "least": {"HSE06": 0.27}, "most": {"r²SCAN": 0.6, "LAK": 0.58, "HSE06": 0.72}}, "the O 1s shift of the most changed O within 4 Å at charge +2, with the hole, in eV": {"values": 24, "how_many_of_those_are_of_a_form_that": {"leaves a lasting rearrangement of the film": 6, "lies over another that a wider search found at its site": 2}, "mean": {"r²SCAN": 0.38, "LAK": 0.4, "HSE06": 0.41}, "standard_deviation": {"r²SCAN": 0.45, "LAK": 0.46, "HSE06": 0.47}, "least": {"r²SCAN": -0.69, "LAK": -0.69, "HSE06": -0.74}, "most": {"r²SCAN": 1.28, "LAK": 1.31, "HSE06": 1.33}, "mean_by_the_atom's_neighbours,_or_for_a_hydroxyl's_H_by_its_O's": {"GaZn3 (4 values)": {"r²SCAN": 0.61, "LAK": 0.62, "HSE06": 0.65}, "InGaZn (5 values)": {"r²SCAN": 0.2}, "Zn4 (4 values)": {"r²SCAN": 0.34, "LAK": 0.33, "HSE06": 0.34}}}, "the O 1s shift of the most changed O within 4 Å at charge 0, with the hole, in eV": {"values": 25, "how_many_of_those_are_of_a_form_that": {"is shallow in r²SCAN, and may ionise in a larger cell": 2, "lies over another that a wider search found at its site": 1, "leaves a lasting rearrangement of the film": 2}, "mean": {"r²SCAN": 0.01, "LAK": 0.0, "HSE06": 0.01}, "standard_deviation": {"r²SCAN": 0.35, "LAK": 0.35, "HSE06": 0.37}, "least": {"r²SCAN": -0.61, "LAK": -0.62, "HSE06": -0.62}, "most": {"r²SCAN": 0.7}, "mean_by_the_atom's_neighbours,_or_for_a_hydroxyl's_H_by_its_O's": {"GaZn3 (5 values)": {"r²SCAN": 0.14, "LAK": 0.12, "HSE06": 0.14}, "In2Zn2 (3 values)": {"LAK": 0.24, "HSE06": 0.29}, "InGaZn2 (3 values)": {"r²SCAN": 0.1, "LAK": 0.06, "HSE06": 0.09}, "Zn4 (5 values)": {"r²SCAN": -0.02, "LAK": -0.05, "HSE06": -0.05}}}, "the Zn 2p shift of a metal with a share of the trapped electrons at charge 0, with the hole, in eV": {"values": 21, "how_many_of_those_are_of_a_form_that": {"lies over another that a wider search found at its site": 2}, "mean": {"r²SCAN": 0.16, "LAK": 0.12, "HSE06": 0.11}, "standard_deviation": {"r²SCAN": 0.28, "LAK": 0.29, "HSE06": 0.3}, "most": {"r²SCAN": 0.81, "LAK": 0.8, "HSE06": 0.8}}, "the Zn 2p shift of the most changed metal within 4 Å at charge +2, with the hole, in eV": {"values": 17, "how_many_of_those_are_of_a_form_that": {"leaves a lasting rearrangement of the film": 3, "lies over another that a wider search found at its site": 2}, "mean": {"r²SCAN": 0.71, "LAK": 0.71, "HSE06": 0.76}, "standard_deviation": {"r²SCAN": 0.27, "LAK": 0.27, "HSE06": 0.3}, "least": {"r²SCAN": -0.13, "LAK": -0.14, "HSE06": -0.16}, "most": {"r²SCAN": 1.13, "LAK": 1.15, "HSE06": 1.2}, "mean_by_the_atom's_neighbours,_or_for_a_hydroxyl's_H_by_its_O's": {"3 O (13 values)": {"r²SCAN": 0.8, "LAK": 0.8, "HSE06": 0.87}, "4 O (4 values)": {"r²SCAN": 0.39, "LAK": 0.41, "HSE06": 0.41}}}, "the change from the perfect film in the mean initial-state shift of the O within 4 Å of the defect at charge +2, in eV": {"values": 24, "how_many_of_those_are_of_a_form_that": {"leaves a lasting rearrangement of the film": 6, "lies over another that a wider search found at its site": 2}, "standard_deviation": {"r²SCAN": 0.13}, "least": {"r²SCAN": -0.12}, "most": {"r²SCAN": 0.45}}, "the change from the perfect film in the mean initial-state shift of the O within 4 Å of the defect at charge 0, in eV": {"values": 25, "how_many_of_those_are_of_a_form_that": {"is shallow in r²SCAN, and may ionise in a larger cell": 2, "lies over another that a wider search found at its site": 1, "leaves a lasting rearrangement of the film": 2}, "mean": {"r²SCAN": 0.01}, "standard_deviation": {"r²SCAN": 0.1}, "least": {"r²SCAN": -0.27}}, "the change from the perfect film in the number of the cell's O with an initial-state shift of over +0.8 eV at charge +2": {"values": 24, "how_many_of_those_are_of_a_form_that": {"leaves a lasting rearrangement of the film": 6, "lies over another that a wider search found at its site": 2}, "mean": {"r²SCAN": 0.83}, "standard_deviation": {"r²SCAN": 1.58}, "least": {"r²SCAN": -1.0}, "most": {"r²SCAN": 5.0}}, "the change from the perfect film in the number of the cell's O with an initial-state shift of over +0.8 eV at charge 0": {"values": 25, "how_many_of_those_are_of_a_form_that": {"is shallow in r²SCAN, and may ionise in a larger cell": 2, "lies over another that a wider search found at its site": 1, "leaves a lasting rearrangement of the film": 2}, "mean": {"r²SCAN": 0.04}, "standard_deviation": {"r²SCAN": 0.79}, "least": {"r²SCAN": -2.0}, "most": {"r²SCAN": 1.0}}}